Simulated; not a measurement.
{"formula": "Al2O3", "crystal": "Al2O3", "space_group": "R-3c", "property": "how much a point defect lowers the lattice thermal conductivity", "of": {"defect": "Ge on Al's site", "site": "12c (0, 0, 0.1482)", "charge": -3, "unpaired_electrons": 0, "guest's_distance_from_that_site_in_r²SCAN_Å": 0.7, "masses_amu": {"Ge": 72.6, "Al": 27.0}, "1e20_per_cm3_as_percent_of_the_atoms": 0.085}, "series": ["Defects on Al's site in Al2O3, at a charge of −3, as scatterers of heat", "Ge on Al's site in Al2O3, at each charge, as a scatterer of heat", "Ge on Al's site in different crystals, at a charge of −3, as a scatterer of heat"], "method": {"programs": "VASP 6.6.1 for the forces, phono3py 4.13 for three-phonon scattering and the Boltzmann equation, FourPhonon 1.3 for four-phonon scattering, and our own scripts for the sum over the three lowest branches, isotope scattering (by Tamura's formula), relaxations, force constants and T-matrix", "steps": ["The defect's spin and starting structure were taken from a separate search of ours in VASP, among several structures. By that search's energies in r²SCAN, set against HSE06's band edges, this is its stable charge for Fermi levels from 7.99 to 8.11 eV above the valence-band top, in a gap of 8.11 eV.", "It was relaxed in r²SCAN in supercells of 80 and 160 sites, and from r²SCAN's structure in HSE06 and in PBEsol in 80, each at that method's own lattice constants, in a uniform background charge. Its distances and stretching constants are given for the large supercell in r²SCAN, and for the small one in the other two.", "In each of those, force constants were calculated for the guest and its first neighbours, and for any far-moved or spin-bearing atoms and their neighbours, by moves of ±0.02 Å, with symmetry used for equivalent atoms. In r²SCAN's small supercell that was done for the nearest 24 atoms, out to about the second neighbours, and every method takes the outer ones' part from there. In r²SCAN's large supercell it was also done for 18 atoms at the ends of the bonds beyond those that the strain weakens most, and every method takes their part from there. HSE06 and PBEsol take the change from the small supercell to the large one from r²SCAN. Further out, to about 8 Å, the change in the force constants comes from the defect's strain and the pure crystal's third-order constants.", "Each phonon's rate of scattering is the T-matrix's, which holds to all orders for one defect in an endless crystal (after Mingo and others, 2010). It's averaged over the defect's orientations, multiplied by the concentration, and added to the phonon's other rates. A rate that is given for a frequency is a weighted mean over the phonons within about 12% of it, each scaled to it as the fourth power (or within about 20% and as the square, for the pure crystal's). So near a sharp resonance it can be far from the rate at that very frequency. Mass and bonds interfere, so their separate parts don't add up to the whole. A resonance here is a frequency at which one scattering channel's phase shift rises through an odd multiple of π/2, where that channel scatters as strongly as it can. It may be sharp or very broad, and is counted only if the shift goes on by at least 0.1π before it falls back. The shifts are found with the crystal's spectrum smoothed over about 0.2% of its highest frequency, so a resonance that needs a sharper feature of that spectrum, such as a flat band's edge, isn't counted. In 200 tests on coarser grids of frequencies and wavevectors, 96% gave the same result within 3%. In the others the lowest resonance moved by up to 60%, or was found on only one grid.", "The pure crystal was relaxed in each method, at 0 K and with no thermal expansion. HSE06's was relaxed in r²SCAN with the hybrid's change in the forces and stress added, as found in a supercell of 80 atoms.", "Its harmonic force constants come from moving each atom by ±0.02 Å, in r²SCAN in a supercell of 160 atoms. HSE06's and PBEsol's are those, plus the method's own difference from r²SCAN in 80 atoms. Each supercell has one k-point, away from Γ, and a cutoff of 420 eV. The dipoles' long-range part has VASP's Born charges in PBEsol, and the electronic permittivity in r²SCAN from our DFT code. It's multiplied by 1.01 in HSE06 and 0.92 in PBEsol, as fitted to their distant force constants.", "Its third- and fourth-order constants were fitted to the forces in small, randomly shaken supercells, in r²SCAN and in PBEsol. HSE06 has no fit of its own. It takes r²SCAN's, with the third order multiplied by 0.99, the ratio of the two methods' cubic forces in one shaken supercell.", "The conductivity is the lattice's alone, with three-phonon, four-phonon and natural isotope scattering, and is a mean over directions unless one is named. Relaxation times were summed over a mesh of 2,535 wavevectors, except in the three lowest branches, which our own script summed over 6,000 distinct ones that crowd towards Γ. There the three- and four-phonon rates are interpolated, with the three-phonon ones near Γ calculated on meshes two and four times as fine. For longer waves than were calculated, both are taken to fall as the square of the frequency. What the full solution of the Boltzmann equation adds to the relaxation times' result was taken from a mesh of 441 wavevectors, and the tunnelling between branches was added."], "known_error": "This method missed our pass mark against measurements at 300 K. For 11 impurities that give few free carriers, r²SCAN's added thermal resistivity is typically off by a factor of 1.6, either way, where the mark was 1.5. The worst three are off by 2.5 to 3, and the conductivity itself typically by 22%. Of 21 pairs of their samples that differ clearly, 15 are in the right order. A twelfth impurity gave no result. No oxide is in that check. It's much worse for dopants that give free carriers. For five in Si, 3C-SiC and GaN, the measured added resistivity is typically four times r²SCAN's, and can be far more, probably because the carriers' own scattering is left out. So these values aren't those of a crystal with that many free carriers. The change in the force constants is cut off beyond the nearest atoms, in every method alike. Against r²SCAN's own forces for a frozen sound wave, on ten dopants, that put the bonds' part of the scattering off by about 10% in the middle of the acoustic band, and by a typical factor of 1.5 (2.7 at worst) at the lowest frequencies tested, either way. Against published calculations of 12 defects, r²SCAN's added resistivity is within 40% for nine. For three shallow dopants it's about two to four times smaller than theirs, which we haven't explained."}, "results": {"r²SCAN": {"mean_conductivity_at_300_K_without_free_carriers_W_per_m_K": {"pure": 38.8, "1e17 per cm³": 38.8, "1e18 per cm³": 38.3, "1e19 per cm³": 34.8, "1e20 per cm³": 21.9, "1e21 per cm³": 9.13}, "defects_per_cm3_that_lower_it_by": {"a tenth": 9.4e+18, "half": 1.4e+20}, "with_1e20_defects_per_cm3": {"fall_at_300_K_percent": 44, "added_thermal_resistivity_at_300_K_m_K_per_kW": 20, "conductivity_at_300_K_with_part_of_the_scattering_W_per_m_K": {"the change of mass alone": 33.5, "the change of the bonds alone": 23.3}, "other_conductivities_W_per_m_K": {"across c, at 300 K": {"pure": 38.9, "with_defects": 22.6}, "along c, at 300 K": {"pure": 38.7, "with_defects": 20.6}, "at 200 K": {"pure": 76.0, "with_defects": 32.3}, "at 400 K": {"pure": 26.5, "with_defects": 17.3}, "at 600 K": {"pure": 16.7, "with_defects": 12.7}, "with boundaries that limit free paths to 20 nm, at 300 K": {"pure": 13.3, "with_defects": 9.06}, "with boundaries that limit free paths to 100 nm, at 300 K": {"pure": 22.5, "with_defects": 12.8}, "with boundaries that limit free paths to 1000 nm, at 300 K": {"pure": 32.2, "with_defects": 17.0}}, "below_which_half_of_the_heat_is_carried_by_relaxation_times_at_300_K": {"frequency_THz": {"pure": 5.1}, "free_path_nm": {"pure": 53}}, "mean_scattering_rates_of_phonons_at_300_K_per_ns": {"2 THz": {"by_the_defects": 6.7, "by_their_mass_alone": 0.24, "by_their_bonds_alone": 5.0, "in_the_pure_crystal": 33}, "3 THz": {"by_the_defects": 180, "by_their_mass_alone": 1.6, "by_their_bonds_alone": 110, "in_the_pure_crystal": 75}, "4 THz": {"by_the_defects": 310, "by_their_mass_alone": 8.0, "by_their_bonds_alone": 120, "in_the_pure_crystal": 130}, "6 THz": {"by_the_defects": 360, "by_their_mass_alone": 140, "by_their_bonds_alone": 380, "in_the_pure_crystal": 260}, "8 THz": {"by_the_defects": 290, "by_their_mass_alone": 88, "by_their_bonds_alone": 280, "in_the_pure_crystal": 360}, "12 THz": {"by_the_defects": 310, "by_their_mass_alone": 39, "by_their_bonds_alone": 310, "in_the_pure_crystal": 350}}}, "lowest_resonance": {"frequency_THz": 2.8}, "the_guest's_neighbours": [{"to": "3 O", "distance_Å": 2.07, "stretching_constant_eV_per_Å2": 5.9}, {"to": "3 O", "distance_Å": 2.75, "stretching_constant_eV_per_Å2": 2.2}], "Al's_neighbours_in_the_pure_crystal": [{"to": "3 O", "distance_Å": 1.85, "stretching_constant_eV_per_Å2": 6.7}, {"to": "3 O", "distance_Å": 1.97, "stretching_constant_eV_per_Å2": 1.5}], "principal_stiffnesses_against_moving_that_atom_alone_eV_per_Å2": {"Ge": [16.6, 16.6, 19.5], "Al in the pure crystal": [20.3, 23.0, 23.0]}}, "HSE06": {"mean_conductivity_at_300_K_without_free_carriers_W_per_m_K": {"pure": 36.7, "1e17 per cm³": 36.6, "1e18 per cm³": 36.2, "1e19 per cm³": 33.0, "1e20 per cm³": 21.2, "1e21 per cm³": 8.98}, "defects_per_cm3_that_lower_it_by": {"a tenth": 1e+19, "half": 1.5e+20}, "with_1e20_defects_per_cm3": {"fall_at_300_K_percent": 42, "added_thermal_resistivity_at_300_K_m_K_per_kW": 20, "conductivity_at_300_K_with_part_of_the_scattering_W_per_m_K": {"the change of mass alone": 31.9, "the change of the bonds alone": 22.5}, "other_conductivities_W_per_m_K": {"across c, at 300 K": {"pure": 36.7, "with_defects": 21.8}, "along c, at 300 K": {"pure": 36.6, "with_defects": 19.9}, "at 200 K": {"pure": 71.3, "with_defects": 31.3}, "at 400 K": {"pure": 25.2, "with_defects": 16.7}, "at 600 K": {"pure": 15.9, "with_defects": 12.2}, "with boundaries that limit free paths to 20 nm, at 300 K": {"pure": 12.9, "with_defects": 8.87}, "with boundaries that limit free paths to 100 nm, at 300 K": {"pure": 21.5, "with_defects": 12.5}, "with boundaries that limit free paths to 1000 nm, at 300 K": {"pure": 30.5, "with_defects": 16.5}}, "below_which_half_of_the_heat_is_carried_by_relaxation_times_at_300_K": {"frequency_THz": {"pure": 5.1}, "free_path_nm": {"pure": 51}}, "mean_scattering_rates_of_phonons_at_300_K_per_ns": {"2 THz": {"by_the_defects": 6.6, "by_their_mass_alone": 0.25, "by_their_bonds_alone": 5.0, "in_the_pure_crystal": 35}, "3 THz": {"by_the_defects": 230, "by_their_mass_alone": 1.7, "by_their_bonds_alone": 70, "in_the_pure_crystal": 80}, "4 THz": {"by_the_defects": 340, "by_their_mass_alone": 8.5, "by_their_bonds_alone": 130, "in_the_pure_crystal": 140}, "6 THz": {"by_the_defects": 360, "by_their_mass_alone": 140, "by_their_bonds_alone": 380, "in_the_pure_crystal": 280}, "8 THz": {"by_the_defects": 280, "by_their_mass_alone": 84, "by_their_bonds_alone": 280, "in_the_pure_crystal": 380}, "12 THz": {"by_the_defects": 310, "by_their_mass_alone": 38, "by_their_bonds_alone": 310, "in_the_pure_crystal": 380}}}, "lowest_resonance": {"frequency_THz": 2.9}, "the_guest's_neighbours": [{"to": "3 O", "distance_Å": 2.05, "stretching_constant_eV_per_Å2": 6.4}, {"to": "3 O", "distance_Å": 2.72, "stretching_constant_eV_per_Å2": 2.2}], "Al's_neighbours_in_the_pure_crystal": [{"to": "3 O", "distance_Å": 1.85, "stretching_constant_eV_per_Å2": 6.4}, {"to": "3 O", "distance_Å": 1.97, "stretching_constant_eV_per_Å2": 1.4}], "principal_stiffnesses_against_moving_that_atom_alone_eV_per_Å2": {"Ge": [16.7, 16.7, 19.9], "Al in the pure crystal": [19.9, 22.7, 22.7]}}, "PBEsol": {"mean_conductivity_at_300_K_without_free_carriers_W_per_m_K": {"pure": 35.9, "1e17 per cm³": 35.9, "1e18 per cm³": 35.4, "1e19 per cm³": 32.3, "1e20 per cm³": 20.5, "1e21 per cm³": 8.45}, "defects_per_cm3_that_lower_it_by": {"a tenth": 1e+19, "half": 1.5e+20}, "with_1e20_defects_per_cm3": {"fall_at_300_K_percent": 43, "added_thermal_resistivity_at_300_K_m_K_per_kW": 21, "conductivity_at_300_K_with_part_of_the_scattering_W_per_m_K": {"the change of mass alone": 31.2, "the change of the bonds alone": 21.7}, "other_conductivities_W_per_m_K": {"across c, at 300 K": {"pure": 36.1, "with_defects": 21.1}, "along c, at 300 K": {"pure": 35.5, "with_defects": 19.3}, "at 200 K": {"pure": 69.5, "with_defects": 29.8}, "at 400 K": {"pure": 24.7, "with_defects": 16.3}, "at 600 K": {"pure": 15.6, "with_defects": 11.9}, "with boundaries that limit free paths to 20 nm, at 300 K": {"pure": 12.7, "with_defects": 8.76}, "with boundaries that limit free paths to 100 nm, at 300 K": {"pure": 21.2, "with_defects": 12.3}, "with boundaries that limit free paths to 1000 nm, at 300 K": {"pure": 29.9, "with_defects": 16.1}}, "below_which_half_of_the_heat_is_carried_by_relaxation_times_at_300_K": {"frequency_THz": {"pure": 5.0}, "free_path_nm": {"pure": 49}}, "mean_scattering_rates_of_phonons_at_300_K_per_ns": {"2 THz": {"by_the_defects": 13, "by_their_mass_alone": 0.27, "by_their_bonds_alone": 6.6, "in_the_pure_crystal": 36}, "3 THz": {"by_the_defects": 64, "by_their_mass_alone": 1.9, "by_their_bonds_alone": 180, "in_the_pure_crystal": 81}, "4 THz": {"by_the_defects": 400, "by_their_mass_alone": 9.9, "by_their_bonds_alone": 160, "in_the_pure_crystal": 140}, "6 THz": {"by_the_defects": 330, "by_their_mass_alone": 140, "by_their_bonds_alone": 330, "in_the_pure_crystal": 280}, "8 THz": {"by_the_defects": 270, "by_their_mass_alone": 77, "by_their_bonds_alone": 270, "in_the_pure_crystal": 360}, "12 THz": {"by_the_defects": 310, "by_their_mass_alone": 35, "by_their_bonds_alone": 310, "in_the_pure_crystal": 380}}}, "lowest_resonance": {"frequency_THz": 2.4}, "the_guest's_neighbours": [{"to": "3 O", "distance_Å": 2.07, "stretching_constant_eV_per_Å2": 6.5}, {"to": "3 O", "distance_Å": 2.73, "stretching_constant_eV_per_Å2": 1.8}], "Al's_neighbours_in_the_pure_crystal": [{"to": "3 O", "distance_Å": 1.86, "stretching_constant_eV_per_Å2": 6.4}, {"to": "3 O", "distance_Å": 1.97, "stretching_constant_eV_per_Å2": 1.6}], "principal_stiffnesses_against_moving_that_atom_alone_eV_per_Å2": {"Ge": [15.8, 16.3, 16.3], "Al in the pure crystal": [19.0, 21.7, 21.7]}}}, "agreement": "At 300 K, 1e20 of these defects per cm³ lower the mean conductivity by 44% in r²SCAN, 42% in HSE06 and 43% in PBEsol. So the methods agree closely on the added resistivity, whose largest value is 1.05 times the smallest. Beside that of the Al that it replaces, the guest's mean stiffness is 20% lower in r²SCAN, 18% lower in HSE06 and 22% lower in PBEsol. In every method the change of the bonds alone scatters more than that of mass. The lowest resonance is at 2.8 THz in r²SCAN, 2.9 THz in HSE06 and 2.4 THz in PBEsol.", "structure": {"host": {"cell_in_Å": {"r²SCAN": {"a": 4.754, "c": 12.98}, "HSE06": {"a": 4.751, "c": 12.973}, "PBEsol": {"a": 4.773, "c": 13.008}}, "sites_in_r²SCAN": [["Al", "12c", 0.0, 0.0, 0.1482], ["O", "18e", 0.3063, 0.0, 0.25]], "starting_structure": "a measured one from the Crystallography Open Database"}, "the_guest's_place_in_r²SCAN_as_fractions_of_the_cell": [0.0, 0.0, 0.094], "nearby_atoms_in_r²SCAN_in_Å_from_the_guest_with_x_along_a_and_y_in_the_plane_of_a_and_b": [["Ge", 0.0, 0.0, 0.0], ["O", 1.13, 1.73, -0.18], ["O", -2.06, 0.11, -0.18], ["O", 0.93, -1.84, -0.18], ["Al", 0.0, 0.0, -2.44], ["O", 1.61, 0.05, 2.23], ["O", -0.85, 1.37, 2.23], ["O", -0.76, -1.42, 2.23], ["Al", -2.3, 1.33, 1.22], ["Al", 0.0, -2.66, 1.22], ["Al", 2.3, 1.33, 1.22], ["O", -0.99, -1.53, -2.36], ["O", -0.83, 1.62, -2.36], ["O", 1.82, -0.09, -2.36], ["Al", -2.45, -1.43, -1.02], ["Al", -0.01, 2.84, -1.02], ["Al", 2.46, -1.41, -1.02], ["O", -1.64, 2.63, -0.13], ["O", 3.09, 0.11, -0.14], ["O", -1.45, -2.73, -0.13], ["Al", 0.0, 0.0, 3.15]]}, "notes": {"on all the methods": ["These values are for this defect alone, spread at random, with no clusters or precipitates. The higher concentrations may be far more than the crystal can dissolve.", "A charged defect comes with free carriers or with other defects that balance its charge, and their own scattering is left out, as is any heat that carriers conduct. For a shallow dopant, the free carriers can scatter more than the dopant does.", "The charge's pull on the ions is included only within the supercell. In 16 tests in r²SCAN, carrying it on to 11 Å by Coulomb's law typically raised the added resistivity by about 10% (from −4 to +21%), so it's probably a little low here, unless other charges screen that pull. The rates at the lowest frequencies typically rose by half, and at most nearly threefold, while some others fell. In 56 more tests it moved the lowest resonance by over 10% in about a tenth, and at most by a factor of two.", "In r²SCAN the guest has moved 0.7 Å off the site of the Al that it replaces, so it isn't a plain substitution.", "Spin–orbit coupling is left out.", "In r²SCAN, the added resistivity at 1e20 per cm³ changes by 0.34% without the finest mesh of wavevectors, by relaxation times, and by 2.8% if the second neighbours' own force constants come from the strain alone.", "One of the pure crystal's shear moduli can be found from its long waves in two ways, which elasticity requires to agree. As speeds of sound, they differ by 7% in r²SCAN, probably from errors in the supercell's most distant force constants. ", "The pure crystal's own force constants and scattering rates were calculated once beforehand, in 304 core-hours, which the runs below leave out.", "VASP prints its BRMIX warning once in a charged cell's first, rough run, since that starts from neutral atoms' density. That one is harmless."]}, "run_times": ["r²SCAN relaxation in VASP, 2 runs (80 to 160 atoms): 798 to 865 s each on 16 vCPUs (AMD EPYC, Intel Xeon).", "r²SCAN force constants in VASP, 10 runs (80 to 160 atoms): 398 to 2,847 s each on 16 vCPUs (AMD EPYC, Intel Xeon).", "the change in the force constants, and the supercell's stability, 5 runs: 1 to 2 s each on 4 vCPUs (AMD EPYC, Intel Xeon).", "the T-matrix, and the Boltzmann equation in phono3py, 3 runs: 372 to 486 s each on 16 vCPUs (Intel Xeon).", "the scattering's phase shifts, for any resonances, 3 runs: 126 to 207 s each on 16 vCPUs (AMD EPYC).", "HSE06 relaxation in VASP (80 atoms): 601 s on 16 vCPUs (AMD EPYC).", "HSE06 force constants in VASP, 3 runs (80 atoms): 2,558 to 2,940 s each on 16 vCPUs (AMD EPYC).", "PBEsol relaxation in VASP (80 atoms): 205 s on 16 vCPUs (AMD EPYC).", "PBEsol force constants in VASP (80 atoms): 1,561 s on 16 vCPUs (Intel Xeon)."]}